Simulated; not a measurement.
{"material": "amorphous Zr₀.₆Al₀.₄O₁.₈ on Si", "family": "amorphous insulators on silicon, germanium and other cubic channels", "design": {"channel": "Si", "host": "Zr", "guest": "Al", "share": 0.4, "nitrogen": 0}, "what": "one periodic stack of amorphous Zr₀.₆Al₀.₄O₁.₈ and Si(001), with two interfaces", "formula": "Al16Zr24O88Si88", "method": "A stack is periodic, with two abrupt interfaces on Si(001), and has no native oxide, interlayer, hydrogen or fixed charge. The insulator has just enough extra anions to take the electrons of the faces' cut bonds. The insulator was melted and quenched between the faces by the learned potential PET-MAD, with every mass set to 25 u, under restraints that keep the channel whole, its back bonds free of anions, the anions apart and the film unpolarised. Then r²SCAN relaxed it for up to about eight steps at one k-point, with the channel's inner planes held, and lined up the two sides by the potentials at their atoms. The insulator's edges are medians over 6 cells of the glass alone, which PET-MAD quenched and r²SCAN relaxed. They are from PBE0 with 1/ε∞ of exact exchange, in one snapshot of PET-MAD's zero-point and 300 K vibrations. The channel's edges are HSE06's at r²SCAN's lattice, with the valence edge raised as spin–orbit coupling raises r²SCAN's. The code is our DFT code, but for the channel's lattice and spin–orbit shift and the glass's ε∞, which are VASP's.", "check_against_measurements": {"summary": "This method failed its check, against internal photoemission from one group on 12 channels and photoemission from seven groups on silicon. Between channels, a change in the insulator's conduction edge over the channel's valence edge was 0.68 eV off (root mean square), where 0.5 was allowed and predicting no change gives 0.70. A change of insulator was 0.69 eV off for electrons, against 0.64, and 0.87 for holes, against 0.92. Without silica, both were about twice as far off as predicting no change. Against internal photoemission, the conduction edges of insulators other than silica lay 0.5 eV too low on silicon, on average, and 0.5 eV too high on germanium. Barriers for holes were 0.7 eV too high on average, and Al₂O₃'s and HfO₂'s on silicon 0.9 to 2.3 eV too high. Nine of the alloy channels weren't compared, SiGe among them. The channel's gap, which the barrier for electrons subtracts, is unchecked, as are the density, the permittivity and the bonds.", "properties": {}}, "caveats": ["The potential feels no long-range field, and it sets where the ions near the interface end up, and so the interface's dipole. Melting eight pairs again in r²SCAN moved their mean barriers by up to 0.7 eV, and the standard errors leave that out.", "A stack has a gap if r²SCAN gives it over 0.3 eV at its one k-point. The others are averaged in, and the mean is unsound if they are the majority.", "By our own rule, a cell is partly crystallised if its cations' strongest Bragg peak is over half a perfect crystal's. Glassy ones have 0.15 to 0.4 of it, and some lie between.", "The hybrid's gaps of these glasses can miss those of real films by about 2 eV either way. Silica's is 9.9 eV against a measured 8.9 (Afanas'ev and Stesmans, 2000)."], "why_null": "On silicon, melts by this potential put the conduction edges of Al₂O₃, AlN and ZrO₂ 0.9 to 1.7 eV below those from internal photoemission, so such melts' barriers are left null where the cations are mostly Al or mostly Zr.", "against_photoemission": "This very pair wasn't compared. In the check's ZrO₂ on Si, the insulator's conduction edge over the channel's valence edge is 0.57 eV below the median of 3 series of measurements (whose values span 1.0 eV), and the barrier for holes is 0.30 eV above the median of 3 series of measurements (whose values span 0.6 eV). This design may miss by another amount.", "this_stack": {"electron_barrier_ev": null, "hole_barrier_ev": null, "r2scan_gap_at_one_k_point_ev": 1.052}, "mean_of_all_stacks": {"electron_barrier_ev": null, "hole_barrier_ev": null, "percent_with_a_gap": 100.0}, "partly_crystallised": false, "strongest_bragg_peak_of_the_cations": 0.204, "mean_atom_of_the_channel_faces": {"bonds_to_insulator_anions": 2.0, "bonds_to_insulator_cations": 0.0, "bonds_along_the_face": 0.0, "share_with_under_four_bonds": 0.0}, "largest_force_left_ev_angstrom": 0.123, "quench_ps": 13.8, "structure_from_learned_potential": {"lattice_angstrom": [[10.88, 0.0, 0.0], [0.0, 10.88, 0.0], [0.0, 0.0, 30.603]], "sites_fractional": [["Si", 0.9812, 0.9816, 0.4473], ["Si", 0.2747, 0.3058, 0.4488], ["Si", 0.9717, 0.4822, 0.4425], ["Si", 0.281, 0.7462, 0.4462], ["Si", 0.4696, 0.9695, 0.4522], ["Si", 0.7777, 0.2622, 0.4506], ["Si", 0.5018, 0.4931, 0.4387], ["Si", 0.7747, 0.7679, 0.4477], ["Si", 0.1246, 0.3833, 0.3998], ["Si", 0.3671, 0.1254, 0.4093], ["Si", 0.1303, 0.868, 0.406], ["Si", 0.3864, 0.6274, 0.3951], ["Si", 0.6354, 0.3648, 0.4015], ["Si", 0.8778, 0.123, 0.4019], ["Si", 0.6227, 0.8764, 0.4052], ["Si", 0.8695, 0.6262, 0.3996], ["Si", 0.0023, 0.2494, 0.3566], ["Si", 0.2476, 0.0015, 0.3596], ["Si", 0.0027, 0.7505, 0.3574], ["Si", 0.2515, 0.5037, 0.3545], ["Si", 0.4977, 0.244, 0.3591], ["Si", 0.7472, 0.0008, 0.3578], ["Si", 0.5085, 0.757, 0.3547], ["Si", 0.7488, 0.4978, 0.3556], ["Si", 0.125, 0.125, 0.3111], ["Si", 0.375, 0.375, 0.3111], ["Si", 0.125, 0.625, 0.3111], ["Si", 0.375, 0.875, 0.3111], ["Si", 0.625, 0.125, 0.3111], ["Si", 0.875, 0.375, 0.3111], ["Si", 0.625, 0.625, 0.3111], ["Si", 0.875, 0.875, 0.3111], ["Si", 0.0, 0.0, 0.2666], ["Si", 0.25, 0.25, 0.2666], ["Si", 0.0, 0.5, 0.2666], ["Si", 0.25, 0.75, 0.2666], ["Si", 0.5, 0.0, 0.2666], ["Si", 0.75, 0.25, 0.2666], ["Si", 0.5, 0.5, 0.2666], ["Si", 0.75, 0.75, 0.2666], ["Si", 0.125, 0.375, 0.2222], ["Si", 0.375, 0.125, 0.2222], ["Si", 0.125, 0.875, 0.2222], ["Si", 0.375, 0.625, 0.2222], ["Si", 0.625, 0.375, 0.2222], ["Si", 0.875, 0.125, 0.2222], ["Si", 0.625, 0.875, 0.2222], ["Si", 0.875, 0.625, 0.2222], ["Si", 0.0, 0.25, 0.1778], ["Si", 0.25, 0.0, 0.1778], ["Si", 0.0, 0.75, 0.1778], ["Si", 0.25, 0.5, 0.1778], ["Si", 0.5, 0.25, 0.1778], ["Si", 0.75, 0.0, 0.1778], ["Si", 0.5, 0.75, 0.1778], ["Si", 0.75, 0.5, 0.1778], ["Si", 0.125, 0.125, 0.1333], ["Si", 0.375, 0.375, 0.1333], ["Si", 0.125, 0.625, 0.1333], ["Si", 0.375, 0.875, 0.1333], ["Si", 0.625, 0.125, 0.1333], ["Si", 0.875, 0.375, 0.1333], ["Si", 0.625, 0.625, 0.1333], ["Si", 0.875, 0.875, 0.1333], ["Si", 0.9995, 0.0011, 0.0878], ["Si", 0.25, 0.2484, 0.0913], ["Si", 0.9991, 0.4999, 0.0887], ["Si", 0.2522, 0.7481, 0.0888], ["Si", 0.5024, 0.9978, 0.0881], ["Si", 0.7514, 0.249, 0.0857], ["Si", 0.5089, 0.4926, 0.0891], ["Si", 0.7461, 0.7548, 0.0886], ["Si", 0.126, 0.3695, 0.0472], ["Si", 0.3724, 0.123, 0.0471], ["Si", 0.1273, 0.8726, 0.0445], ["Si", 0.3831, 0.6203, 0.0481], ["Si", 0.6308, 0.3734, 0.0385], ["Si", 0.8756, 0.1241, 0.0401], ["Si", 0.6216, 0.8763, 0.0403], ["Si", 0.8738, 0.6293, 0.0461], ["Si", 0.0333, 0.2249, 0.0001], ["Si", 0.2367, 0.0133, 0.0011], ["Si", 0.9778, 0.7733, 0.0022], ["Si", 0.273, 0.4777, 0.0075], ["Si", 0.4687, 0.266, 0.0016], ["Si", 0.7684, 0.9791, 0.9949], ["Si", 0.5153, 0.7224, 0.9995], ["Si", 0.7374, 0.5319, 0.998], ["O", 0.9691, 0.0761, 0.6094], ["O", 0.9229, 0.465, 0.6086], ["O", 0.7319, 0.0104, 0.943], ["O", 0.6801, 0.4391, 0.6655], ["O", 0.08, 0.1294, 0.8201], ["O", 0.2231, 0.6825, 0.8923], ["Zr", 0.9738, 0.6626, 0.7748], ["O", 0.5918, 0.2771, 0.8552], ["O", 0.7372, 0.8174, 0.8721], ["Al", 0.847, 0.1457, 0.7213], ["Al", 0.3625, 0.8879, 0.7091], ["O", 0.3274, 0.7341, 0.7184], ["Al", 0.2225, 0.4951, 0.7487], ["O", 0.6539, 0.6879, 0.5747], ["O", 0.7813, 0.6687, 0.7849], ["O", 0.0872, 0.4009, 0.6616], ["Zr", 0.9683, 0.2761, 0.6159], ["O", 0.8671, 0.3271, 0.8501], ["O", 0.5527, 0.1997, 0.5656], ["O", 0.6257, 0.6274, 0.9861], ["Al", 0.1158, 0.6195, 0.9326], ["O", 0.4853, 0.1875, 0.9542], ["O", 0.446, 0.7615, 0.9546], ["Al", 0.3251, 0.1444, 0.7477], ["O", 0.2488, 0.6498, 0.4849], ["O", 0.9021, 0.6762, 0.5776], ["O", 0.7652, 0.6747, 0.6568], ["O", 0.0438, 0.5196, 0.8104], ["O", 0.5635, 0.8573, 0.7868], ["Zr", 0.7525, 0.5352, 0.6127], ["O", 0.0262, 0.5341, 0.4876], ["O", 0.8205, 0.9246, 0.5494], ["O", 0.5589, 0.5551, 0.4816], ["O", 0.1986, 0.1474, 0.7103], ["O", 0.1646, 0.1926, 0.6285], ["Zr", 0.318, 0.5538, 0.6056], ["O", 0.3188, 0.4857, 0.6999], ["O", 0.7488, 0.2811, 0.9333], ["O", 0.8165, 0.5087, 0.954], ["O", 0.9576, 0.7443, 0.7127], ["O", 0.7519, 0.2157, 0.5016], ["Zr", 0.4414, 0.9775, 0.8224], ["O", 0.0486, 0.2504, 0.5566], ["Al", 0.7938, 0.7659, 0.5481], ["Al", 0.5754, 0.5745, 0.5368], ["O", 0.2267, 0.3554, 0.4998], ["O", 0.4798, 0.9375, 0.5845], ["O", 0.5667, 0.0912, 0.7922], ["Al", 0.4221, 0.6156, 0.6996], ["O", 0.8761, 0.374, 0.4568], ["Zr", 0.0885, 0.0365, 0.6613], ["O", 0.8732, 0.2553, 0.7658], ["Al", 0.0296, 0.5852, 0.5921], ["O", 0.1337, 0.1172, 0.989], ["Zr", 0.4891, 0.4181, 0.8274], ["Zr", 0.1337, 0.7427, 0.6855], ["O", 0.3685, 0.4408, 0.8748], ["Al", 0.3687, 0.1026, 0.9232], ["Zr", 0.8539, 0.8571, 0.6684], ["Zr", 0.2296, 0.2624, 0.5625], ["O", 0.8723, 0.8733, 0.9892], ["O", 0.0029, 0.0494, 0.4943], ["Al", 0.8034, 0.9516, 0.8921], ["O", 0.3057, 0.9746, 0.9536], ["Al", 0.2194, 0.1935, 0.8445], ["O", 0.3728, 0.8563, 0.4636], ["Zr", 0.72, 0.1963, 0.8074], ["O", 0.4769, 0.0389, 0.8861], ["Al", 0.1754, 0.5202, 0.505], ["Zr", 0.6369, 0.1704, 0.9081], ["Zr", 0.0023, 0.3307, 0.8066], ["Zr", 0.0772, 0.9531, 0.8411], ["Zr", 0.2116, 0.5091, 0.8546], ["O", 0.7831, 0.0476, 0.7663], ["O", 0.9623, 0.9506, 0.8882], ["O", 0.2614, 0.9342, 0.8538], ["O", 0.5858, 0.5604, 0.8395], ["O", 0.5577, 0.5789, 0.7267], ["O", 0.1464, 0.6399, 0.6313], ["O", 0.3157, 0.1196, 0.5484], ["O", 0.3981, 0.3891, 0.4501], ["O", 0.1523, 0.3378, 0.8453], ["O", 0.4677, 0.8023, 0.8573], ["O", 0.3332, 0.1755, 0.8044], ["Al", 0.985, 0.3903, 0.7072], ["O", 0.8096, 0.2379, 0.5834], ["O", 0.8864, 0.5052, 0.728], ["O", 0.1592, 0.5212, 0.5628], ["O", 0.5064, 0.9062, 0.6849], ["O", 0.9305, 0.0186, 0.6977], ["O", 0.2136, 0.5496, 0.9679], ["O", 0.1165, 0.3675, 0.7443], ["O", 0.8801, 0.8729, 0.4554], ["O", 0.3704, 0.3737, 0.9894], ["O", 0.9978, 0.2874, 0.9541], ["O", 0.716, 0.9105, 0.6313], ["Zr", 0.2426, 0.3077, 0.6749], ["O", 0.1301, 0.6207, 0.738], ["Zr", 0.5585, 0.8299, 0.623], ["O", 0.4246, 0.5744, 0.5577], ["Zr", 0.8957, 0.0837, 0.5467], ["O", 0.6639, 0.4469, 0.5596], ["O", 0.3705, 0.988, 0.7539], ["O", 0.0336, 0.8131, 0.8036], ["O", 0.7286, 0.8256, 0.7199], ["O", 0.5195, 0.0231, 0.4973], ["Zr", 0.6429, 0.7319, 0.829], ["Al", 0.473, 0.0697, 0.5495], ["Al", 0.6799, 0.2798, 0.551], ["O", 0.6806, 0.163, 0.7052], ["O", 0.252, 0.1714, 0.8978], ["O", 0.05, 0.5073, 0.8994], ["O", 0.6141, 0.3423, 0.7716], ["O", 0.3166, 0.4939, 0.795], ["O", 0.7464, 0.0834, 0.8619], ["O", 0.7477, 0.7166, 0.4965], ["Zr", 0.7345, 0.6211, 0.7196], ["O", 0.0321, 0.7319, 0.956], ["O", 0.2254, 0.9136, 0.6804], ["Zr", 0.6289, 0.9719, 0.7394], ["O", 0.32, 0.3696, 0.6147], ["Zr", 0.5904, 0.3194, 0.7084], ["Zr", 0.8975, 0.3867, 0.9153], ["Zr", 0.3478, 0.8172, 0.9041], ["O", 0.9186, 0.2548, 0.6835], ["O", 0.4131, 0.2501, 0.7131], ["O", 0.0294, 0.8593, 0.6445], ["O", 0.4403, 0.6586, 0.6436]]}, "structure_after_r2scan": {"lattice_angstrom": [[10.88, 0.0, 0.0], [0.0, 10.88, 0.0], [0.0, 0.0, 30.603]], "sites_fractional": [["Si", 0.9799, 0.9799, 0.4454], ["Si", 0.2744, 0.3077, 0.447], ["Si", 0.97, 0.4844, 0.4406], ["Si", 0.2803, 0.7475, 0.4438], ["Si", 0.4671, 0.9712, 0.4492], ["Si", 0.7785, 0.2631, 0.4476], ["Si", 0.5008, 0.4922, 0.4366], ["Si", 0.7712, 0.7695, 0.4458], ["Si", 0.1237, 0.3847, 0.3991], ["Si", 0.3642, 0.1263, 0.4079], ["Si", 0.1294, 0.8677, 0.4052], ["Si", 0.3854, 0.6267, 0.3941], ["Si", 0.6344, 0.3643, 0.4003], ["Si", 0.8779, 0.1218, 0.4007], ["Si", 0.6209, 0.8779, 0.4042], ["Si", 0.8668, 0.6277, 0.3987], ["Si", 0.0021, 0.2494, 0.356], ["Si", 0.2466, 0.0005, 0.3586], ["Si", 0.0017, 0.7506, 0.3568], ["Si", 0.2513, 0.5033, 0.3538], ["Si", 0.4964, 0.2441, 0.3583], ["Si", 0.7469, 0.0, 0.3568], ["Si", 0.5081, 0.7566, 0.354], ["Si", 0.7483, 0.4973, 0.3548], ["Si", 0.125, 0.125, 0.3111], ["Si", 0.375, 0.375, 0.3111], ["Si", 0.125, 0.625, 0.3111], ["Si", 0.375, 0.875, 0.3111], ["Si", 0.625, 0.125, 0.3111], ["Si", 0.875, 0.375, 0.3111], ["Si", 0.625, 0.625, 0.3111], ["Si", 0.875, 0.875, 0.3111], ["Si", 0.0, 0.0, 0.2666], ["Si", 0.25, 0.25, 0.2666], ["Si", 0.0, 0.5, 0.2666], ["Si", 0.25, 0.75, 0.2666], ["Si", 0.5, 0.0, 0.2666], ["Si", 0.75, 0.25, 0.2666], ["Si", 0.5, 0.5, 0.2666], ["Si", 0.75, 0.75, 0.2666], ["Si", 0.125, 0.375, 0.2222], ["Si", 0.375, 0.125, 0.2222], ["Si", 0.125, 0.875, 0.2222], ["Si", 0.375, 0.625, 0.2222], ["Si", 0.625, 0.375, 0.2222], ["Si", 0.875, 0.125, 0.2222], ["Si", 0.625, 0.875, 0.2222], ["Si", 0.875, 0.625, 0.2222], ["Si", 0.0, 0.25, 0.1778], ["Si", 0.25, 0.0, 0.1778], ["Si", 0.0, 0.75, 0.1778], ["Si", 0.25, 0.5, 0.1778], ["Si", 0.5, 0.25, 0.1778], ["Si", 0.75, 0.0, 0.1778], ["Si", 0.5, 0.75, 0.1778], ["Si", 0.75, 0.5, 0.1778], ["Si", 0.125, 0.125, 0.1333], ["Si", 0.375, 0.375, 0.1333], ["Si", 0.125, 0.625, 0.1333], ["Si", 0.375, 0.875, 0.1333], ["Si", 0.625, 0.125, 0.1333], ["Si", 0.875, 0.375, 0.1333], ["Si", 0.625, 0.625, 0.1333], ["Si", 0.875, 0.875, 0.1333], ["Si", 0.9995, 0.0009, 0.0875], ["Si", 0.2488, 0.2492, 0.0909], ["Si", 0.9984, 0.5006, 0.0884], ["Si", 0.2514, 0.7486, 0.0885], ["Si", 0.5016, 0.9984, 0.0879], ["Si", 0.7509, 0.2496, 0.0857], ["Si", 0.5076, 0.4938, 0.0887], ["Si", 0.7462, 0.7549, 0.0883], ["Si", 0.1246, 0.3707, 0.0463], ["Si", 0.3713, 0.1231, 0.0464], ["Si", 0.1259, 0.872, 0.0432], ["Si", 0.381, 0.6208, 0.0473], ["Si", 0.6302, 0.3743, 0.0379], ["Si", 0.875, 0.1245, 0.0397], ["Si", 0.6202, 0.8761, 0.0396], ["Si", 0.8736, 0.6304, 0.0451], ["Si", 0.0321, 0.2252, 0.9998], ["Si", 0.234, 0.0154, 0.0006], ["Si", 0.9752, 0.7746, 0.0006], ["Si", 0.2718, 0.4783, 0.0066], ["Si", 0.4661, 0.2684, 0.0016], ["Si", 0.7678, 0.9793, 0.995], ["Si", 0.5145, 0.7216, 0.9991], ["Si", 0.7357, 0.5344, 0.9975], ["O", 0.9652, 0.0835, 0.6068], ["O", 0.9174, 0.4718, 0.6062], ["O", 0.7278, 0.0158, 0.943], ["O", 0.6746, 0.4461, 0.6631], ["O", 0.0725, 0.1315, 0.8197], ["O", 0.2209, 0.6839, 0.891], ["Zr", 0.9676, 0.6686, 0.7736], ["O", 0.5896, 0.2835, 0.8543], ["O", 0.7345, 0.8239, 0.8711], ["Al", 0.8378, 0.1535, 0.719], ["Al", 0.3581, 0.8942, 0.7047], ["O", 0.3218, 0.7411, 0.7146], ["Al", 0.2164, 0.5017, 0.747], ["O", 0.6498, 0.693, 0.5729], ["O", 0.7752, 0.6776, 0.7827], ["O", 0.0812, 0.4054, 0.6586], ["Zr", 0.9631, 0.2824, 0.6131], ["O", 0.8652, 0.3304, 0.8492], ["O", 0.5468, 0.2076, 0.5602], ["O", 0.6237, 0.6275, 0.9835], ["Al", 0.1148, 0.6186, 0.9317], ["O", 0.4817, 0.1917, 0.9532], ["O", 0.4423, 0.7618, 0.9542], ["Al", 0.3213, 0.1478, 0.7454], ["O", 0.2459, 0.6522, 0.4828], ["O", 0.897, 0.6822, 0.5754], ["O", 0.7621, 0.6796, 0.6553], ["O", 0.0386, 0.5249, 0.8084], ["O", 0.5574, 0.8627, 0.786], ["Zr", 0.7478, 0.5415, 0.6103], ["O", 0.0215, 0.5377, 0.4861], ["O", 0.8146, 0.9309, 0.5467], ["O", 0.557, 0.5569, 0.4792], ["O", 0.193, 0.1528, 0.7087], ["O", 0.1632, 0.1965, 0.6265], ["Zr", 0.3133, 0.5597, 0.6024], ["O", 0.3114, 0.4919, 0.6978], ["O", 0.7441, 0.2863, 0.9322], ["O", 0.8161, 0.5118, 0.9532], ["O", 0.9515, 0.7525, 0.7115], ["O", 0.752, 0.2181, 0.4992], ["Zr", 0.4351, 0.9834, 0.8222], ["O", 0.0465, 0.2587, 0.5549], ["Al", 0.7896, 0.7721, 0.5458], ["Al", 0.5748, 0.5805, 0.5338], ["O", 0.2243, 0.3589, 0.4983], ["O", 0.4774, 0.9442, 0.5813], ["O", 0.5614, 0.0972, 0.7924], ["Al", 0.4159, 0.6207, 0.6969], ["O", 0.876, 0.3747, 0.4548], ["Zr", 0.0803, 0.0442, 0.6594], ["O", 0.8674, 0.2601, 0.7642], ["Al", 0.0248, 0.5915, 0.5898], ["O", 0.1325, 0.1188, 0.9865], ["Zr", 0.4871, 0.4238, 0.8259], ["Zr", 0.1274, 0.7492, 0.6835], ["O", 0.3653, 0.4444, 0.8726], ["Al", 0.3639, 0.1083, 0.9226], ["Zr", 0.8471, 0.863, 0.6669], ["Zr", 0.2284, 0.2649, 0.5605], ["O", 0.8704, 0.8741, 0.9855], ["O", 0.0009, 0.0504, 0.4925], ["Al", 0.7993, 0.9571, 0.8926], ["O", 0.3024, 0.9777, 0.9521], ["Al", 0.2132, 0.1944, 0.843], ["O", 0.3722, 0.8572, 0.4614], ["Zr", 0.7152, 0.2002, 0.8069], ["O", 0.4717, 0.0474, 0.8844], ["Al", 0.1711, 0.5235, 0.5026], ["Zr", 0.6326, 0.1753, 0.908], ["Zr", 0.9969, 0.3347, 0.8051], ["Zr", 0.0722, 0.9554, 0.841], ["Zr", 0.2081, 0.5128, 0.853], ["O", 0.7722, 0.0547, 0.7633], ["O", 0.9578, 0.954, 0.888], ["O", 0.2571, 0.9366, 0.8523], ["O", 0.5821, 0.5672, 0.8369], ["O", 0.5515, 0.5804, 0.7238], ["O", 0.1397, 0.6473, 0.6293], ["O", 0.3108, 0.121, 0.5455], ["O", 0.4001, 0.3868, 0.4504], ["O", 0.1545, 0.3411, 0.8394], ["O", 0.4645, 0.8096, 0.8576], ["O", 0.3251, 0.1666, 0.8028], ["Al", 0.9792, 0.3976, 0.7046], ["O", 0.8047, 0.2444, 0.581], ["O", 0.8803, 0.5124, 0.7255], ["O", 0.1552, 0.5302, 0.5605], ["O", 0.5017, 0.9119, 0.6805], ["O", 0.9208, 0.026, 0.6954], ["O", 0.2134, 0.5488, 0.9662], ["O", 0.1101, 0.3747, 0.7415], ["O", 0.8788, 0.8719, 0.4548], ["O", 0.3686, 0.3748, 0.9876], ["O", 0.9937, 0.2878, 0.9537], ["O", 0.7135, 0.912, 0.6275], ["Zr", 0.2367, 0.3132, 0.6732], ["O", 0.124, 0.6274, 0.736], ["Zr", 0.5542, 0.8352, 0.6199], ["O", 0.4243, 0.5766, 0.5559], ["Zr", 0.8913, 0.0887, 0.5432], ["O", 0.6627, 0.4528, 0.557], ["O", 0.3789, 0.995, 0.7488], ["O", 0.0293, 0.8182, 0.8022], ["O", 0.717, 0.8333, 0.7174], ["O", 0.5181, 0.026, 0.4942], ["Zr", 0.6377, 0.7398, 0.8286], ["Al", 0.4693, 0.0747, 0.5454], ["Al", 0.6772, 0.286, 0.5476], ["O", 0.6725, 0.1733, 0.7027], ["O", 0.2482, 0.1765, 0.8961], ["O", 0.0509, 0.5061, 0.8975], ["O", 0.6099, 0.3484, 0.7706], ["O", 0.3129, 0.5003, 0.7928], ["O", 0.7431, 0.088, 0.8612], ["O", 0.741, 0.7194, 0.495], ["Zr", 0.7279, 0.6283, 0.718], ["O", 0.03, 0.7308, 0.9545], ["O", 0.2186, 0.9206, 0.6778], ["Zr", 0.6166, 0.9791, 0.7382], ["O", 0.3152, 0.3763, 0.6127], ["Zr", 0.5836, 0.3298, 0.7073], ["Zr", 0.8948, 0.3886, 0.9154], ["Zr", 0.3437, 0.8196, 0.905], ["O", 0.9138, 0.2607, 0.6814], ["O", 0.4063, 0.2581, 0.712], ["O", 0.0218, 0.8667, 0.6429], ["O", 0.4358, 0.6639, 0.641]]}, "definitions": "The barrier for holes is the channel's valence edge less the insulator's, and that for electrons is the insulator's conduction edge less the channel's. By our own rule, the glass's valence edge passes over one filled level for every 20 anions, which in oxides usually puts it 0.2 to 0.7 eV under the highest, and with nitrogen can put it further. Its conduction edge passes over up to as many empty levels that are spread over fewer than ten atoms.", "run_times": ["r²SCAN and HSE06 on the channel's crystal in our DFT code (8 atoms): 26 s on 16 vCPUs (Intel Xeon).", "melt, quench and vibrations of the glass with PET-MAD, 6 runs (112 atoms): 2,454 to 3,212 s each on 4 vCPUs (AMD EPYC).", "r²SCAN relaxation of the glass in our DFT code, 6 runs (112 atoms): 98 to 473 s each on 16 vCPUs (AMD EPYC, Intel Xeon).", "levels of the glass in our DFT code, once with HSE06 and twice with dielectric-dependent PBE0, 6 runs (112 atoms): 279 to 484 s each on 16 vCPUs (AMD EPYC, Intel Xeon).", "melt and quench of the insulator on the channel with PET-MAD, 10 runs (216 atoms): 499 to 1,306 s each on 16 vCPUs (AMD EPYC, Intel Xeon).", "r²SCAN relaxation of the stack in our DFT code, 10 runs (216 atoms): 125 to 631 s each on 16 vCPUs (Intel Xeon)."]}